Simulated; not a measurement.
{"step": "H in the O vacancy → the vacancy + H on a nearby anion, in a cell of charge +1", "site": "a vacancy of O", "place": "1.0 Å into the β-Ga₂O₃ from interface 1, β-Ga₂O₃(-201) under amorphous SiO₂", "stack": "amorphous SiO₂ on β-Ga₂O₃(-201)", "series": ["the reactions of one O vacancy (at O145, a vacancy of O) in a stack of amorphous SiO₂ on β-Ga₂O₃(-201), by the reagent", "the step H in the O vacancy → the vacancy + H on a nearby anion, in a cell of charge +1, at the O vacancy of β-Ga₂O₃ in a stack of amorphous SiO₂ on β-Ga₂O₃(-201), by its depth at interface 1, β-Ga₂O₃(-201) under amorphous SiO₂"], "model": "The clean cell has 249 atoms and is 10.6 × 10.6 Å in the plane. It repeats 14 Å of β-Ga₂O₃ and 13 Å of amorphous SiO₂, with no vacuum. The periodic stack has 14 Å of β-Ga₂O₃(-201), at its own lattice, and 13 Å of amorphous SiO₂, with two abrupt interfaces and no hydrogen. The glass was melted and quenched between the crystal's faces, with springs to keep the crystal whole, on the learned potential NEP89, and then annealed on the learned potential PET-MAD, while a restraint kept the layers from polarising along the normal. This one was chosen from 8 that r²SCAN relaxed, by their energies, gaps, built-in fields and odd coordinations. r²SCAN aged it by keeping whichever of 210 local disturbances lowered it, and relaxed its atoms and its period. In r²SCAN its highest filled orbital is a tail state, mostly on one O atom. It is one model of many possible local structures. In HSE06 the clean stack has filled states on O up to 0.4 eV over the crystal's valence edge, which can take a hole from a defect.", "method": "Plane-wave PAW DFT in our DFT code, with waves that fade out about a cutoff of 510 eV and end at 561, the one k-point (¼, ¼, ¼) and 0.01 eV of Gaussian smearing. A model of springs sketched routes for this step, with its possible partners and the sides from which they meet. A learned potential followed those, and proposed 4 routes. The meta-GGA r²SCAN took a single point at each one's top, and relaxed the ends of each, with all atoms free in a fixed lattice. It ran a climbing-image nudged elastic band of five inner images on 3 of them, and the one with about the lowest top is given, with a preference for the named bonds and for low ends. The screened hybrid HSE06 then relaxed that route's ends and band again. The values in the double range-separated hybrid HISS are single points on HSE06's structures. A charge's periodic images are removed by this study's own solution of Komsa and Pasquarello's model for layered dielectrics. A band edge is the bulk's in the same functional, lined up by the potential in its layer. Every functional's start, top and end were solved with a search for lower electronic states. This is one step at one site of one model, and another mechanism can be lower. The energies have no vibrations, tunnelling or temperature.", "known_errors": "Against 10 measured activation energies of H₂'s reaction with dangling bonds and of the H's loss, with zero-point terms, HSE06 was 0.35 eV off on average (16% of their size). That missed our marks, but beat predicting no change between like cases. The others' mean misses were: HISS 0.36 eV (17%), r²SCAN 0.39 eV (18%). At the Si and Ge of a channel, its barriers counted from H₂ in the gas were on average 0.33 eV too low (21%), and its energies to free an H atom 0.48 eV too high (18%). Some of the measured barriers count from H₂ dissolved in the oxide, which could move that first error by 0.1 eV (6%) either way. Those are all in Si, SiGe, SiC or SiO₂, and no other material's, passivant's or step's energy was checked. In 162 cases drawn at random, a wider search from another seed found a top over 0.1 eV lower in r²SCAN for 11, by up to 1.05 eV (65% of its barrier). In 124 cases, VASP's r²SCAN barrier on the same structures differed by 0.01 eV on average (0.9%).", "notes": ["The two paths differ in whether Ga57–Ga58 changes, so some of the functionals' spread may come from that."], "conventions": "The reaction energy is the end's less the start's. Each is this route's own local minimum, with the reactants or the products side by side, and their lowest form can lie well under it. Atoms keep their numbers in the clean stack, but for added ones and the site's own H, which follow those, and z runs across the layers. Each near atom is given in one periodic image, so a bond may cross the cell's edge. An IAO charge is an atom's charge in our DFT code's intrinsic atomic orbitals. This thin cell's gap is wider than the bulk's, so it can hold a carrier on atoms that it would leave in a thick layer.", "bonds_in_HSE06": {"broken": ["Ga57–O185", "Ga57–H250", "Ga58–O185", "Ga58–H250"], "formed": ["Ga57–O103", "O185–H250"]}, "barrier_eV": {"HSE06": 1.71, "HISS": 1.84, "r²SCAN": 1.69}, "reverse_barrier_eV": {"HSE06": 2.52, "HISS": 2.6, "r²SCAN": 2.4}, "reaction_energy_eV": {"HSE06": -0.81, "HISS": -0.75, "r²SCAN": -0.72}, "agreement_of_the_functionals": {"spread_of_the_barrier": "0.15 eV, or 9% of HSE06's barrier", "all_give_the_reaction_energy_one_sign": true}, "paths": {"HSE06": {"distance_along_it_angstrom": [0.0, 0.84, 1.86, 2.8, 3.71, 4.62, 5.45], "uncorrected_energy_eV": [0.0, 0.32, 0.65, 1.77, -0.03, -0.62, -0.8], "lengths_angstrom": {"Ga57–O103": [3.24, 2.29, 2.0, 2.03, 2.07, 2.16, 2.28], "Ga57–O185": [1.92, 2.42, 3.01, 2.95, 3.0, 2.92, 2.86], "Ga57–H250": [1.71, 1.61, 1.57, 1.69, 2.26, 2.98, 3.36], "Ga58–O185": [2.08, 1.91, 1.86, 1.99, 2.22, 2.32, 2.4], "Ga58–H250": [1.81, 1.93, 1.88, 1.86, 2.32, 2.88, 2.83], "O185–H250": [2.47, 2.52, 2.28, 1.42, 0.96, 0.96, 0.98]}}, "r²SCAN": {"distance_along_it_angstrom": [0.0, 0.91, 1.8, 2.8, 3.76, 4.61, 5.47], "uncorrected_energy_eV": [0.0, 0.34, 0.61, 1.74, 0.0, -0.53, -0.71], "lengths_angstrom": {"Ga57–Ga58": [2.79, 2.92, 3.06, 2.96, 2.64, 2.51, 2.49], "Ga57–O103": [3.27, 2.23, 2.02, 2.05, 2.08, 2.17, 2.29], "Ga57–O185": [1.92, 2.48, 2.99, 2.95, 3.01, 2.94, 2.84], "Ga57–H250": [1.71, 1.61, 1.58, 1.68, 2.28, 2.94, 3.35], "Ga58–O185": [2.1, 1.91, 1.86, 2.0, 2.23, 2.33, 2.4], "Ga58–H250": [1.79, 1.9, 1.86, 1.86, 2.35, 2.88, 2.83], "O185–H250": [2.47, 2.52, 2.34, 1.44, 0.96, 0.96, 0.98]}}}, "hydrogen's_vibrations_in_r²SCAN": {"moving_atoms_with_all_others_held": ["H250"], "harmonic_modes_per_cm": {"start": [638, 1226, 1403], "top": ["1121i", 931, 1497], "end": [631, 1011, 3328]}, "zero_point_energy_to_add_eV": {"barrier": {"H": -0.052, "D": -0.037}, "reverse_barrier": {"H": -0.158, "D": -0.111}, "reaction_energy": {"H": 0.106, "D": 0.075}}}, "rates": {"about": "Estimates as (kT/h) exp(−barrier/kT), with any zero-point term above, and with no entropy or tunnelling. They are for atoms that already lie as at that end, so the supply of a reactant isn't in them. A barrier under 0.15 eV has none, nor has a path with no top between its ends, or an end that is held or that lies over a dip. The isotope ratio is from the harmonic partition functions of the modes above. An error of 0.1 eV is a factor of 18 at 125 °C, and of 6 at 400 °C.", "forward at 125 °C": {"log10_per_second": {"HSE06": -8.1, "HISS": -9.7, "r²SCAN": -7.8}, "spread_in_decades": 1.9, "rate_over_that_with_D_for_every_moving_H": 1.7}, "forward at 400 °C": {"log10_per_second": {"HSE06": 0.7, "HISS": -0.2, "r²SCAN": 0.9}, "spread_in_decades": 1.1, "rate_over_that_with_D_for_every_moving_H": 1.5}, "reverse at 125 °C": {"log10_per_second": {"HSE06": -17.0, "HISS": -18.0, "r²SCAN": -15.5}, "spread_in_decades": 2.5, "rate_over_that_with_D_for_every_moving_H": 4.2}, "reverse at 400 °C": {"log10_per_second": {"HSE06": -4.5, "HISS": -5.1, "r²SCAN": -3.6}, "spread_in_decades": 1.5, "rate_over_that_with_D_for_every_moving_H": 2.5}}, "electrons_in_HSE06": {"gap of β-Ga₂O₃, eV": 4.19, "start": {"iao_charges": {"H250": -0.17, "Ga57": 1.1, "Ga58": 1.09, "Ga48": 1.12, "O185": -0.82}, "localised orbitals over the valence edge of β-Ga₂O₃": [{"eV": 5.5, "spin": "both", "filling": 0.0, "largest_shares": {"Ga57": 0.14, "H250": 0.06, "O144": 0.05, "Ga1": 0.04}}]}, "top": {"iao_charges": {"H250": 0.14, "Ga57": 0.79, "Ga58": 1.08, "Ga48": 1.11, "O185": -0.86}, "localised orbitals over the valence edge of β-Ga₂O₃": [{"eV": -0.3, "spin": "both", "filling": 1.0, "largest_shares": {"O185": 0.24, "O138": 0.21, "O95": 0.07, "O198": 0.04}}, {"eV": 0.55, "spin": "both", "filling": 1.0, "largest_shares": {"O185": 0.29, "H250": 0.2, "Ga57": 0.15, "O132": 0.05}}, {"eV": 5.5, "spin": "both", "filling": 0.0, "largest_shares": {"H250": 0.09, "Ga57": 0.08, "Ga58": 0.07, "Ga48": 0.06}}]}, "end": {"iao_charges": {"H250": 0.4, "Ga57": 0.77, "Ga58": 0.86, "Ga48": 1.09, "O185": -0.8}, "localised orbitals over the valence edge of β-Ga₂O₃": [{"eV": 0.43, "spin": "both", "filling": 1.0, "largest_shares": {"Ga57": 0.28, "Ga58": 0.2, "O138": 0.07, "O132": 0.06}}, {"eV": 6.5, "spin": "both", "filling": 0.0, "largest_shares": {"Ga57": 0.12, "Ga58": 0.08, "O144": 0.04, "Ga46": 0.03}}]}}, "ends_in_HSE06": {"start": [{"atom": "H250", "bonds_angstrom": {"Ga57": 1.707, "Ga58": 1.807}, "bond_angles_degrees": [105.0]}, {"atom": "Ga57", "bonds_angstrom": {"H250": 1.707, "O132": 1.792, "O144": 1.838, "O185": 1.923}, "bond_angles_degrees": [85.5, 86.7, 103.8, 107.4, 120.1, 154.9]}, {"atom": "Ga58", "bonds_angstrom": {"O203": 1.793, "H250": 1.807, "O138": 1.841, "O149": 1.909, "O185": 2.084}}, {"atom": "Ga48", "bonds_angstrom": {"O112": 1.907, "O121": 1.915, "O125": 1.943, "O103": 1.948, "O110": 1.957}}, {"atom": "O185", "bonds_angstrom": {"Si152": 1.658, "Ga57": 1.923, "Ga58": 2.084}, "bond_angles_degrees": [88.1, 117.7, 126.0]}], "end": [{"atom": "H250", "bonds_angstrom": {"O185": 0.976}}, {"atom": "Ga57", "bonds_angstrom": {"O132": 1.858, "O144": 1.859, "O103": 2.277, "Ga58": 2.501}, "bond_angles_degrees": [78.7, 100.2, 104.0, 106.2, 111.1, 150.2]}, {"atom": "Ga58", "bonds_angstrom": {"O203": 1.838, "O138": 1.895, "O149": 1.925, "Ga57": 2.501}, "bond_angles_degrees": [87.4, 94.2, 96.0, 114.8, 128.9, 132.3]}, {"atom": "Ga48", "bonds_angstrom": {"O121": 1.895, "O112": 1.896, "O125": 1.94, "O103": 1.968, "O110": 1.973}}, {"atom": "O185", "bonds_angstrom": {"H250": 0.976, "Si152": 1.635}, "bond_angles_degrees": [117.6]}]}, "near_atoms_in_HSE06_angstrom": {"start": {"H250": [-1.08, 0.57, -0.87], "O185": [0.5, -0.89, 0.34], "Ga57": [0.6, 0.76, -0.64], "Ga58": [-1.43, -1.14, -0.42], "O132": [1.76, -0.08, -1.72], "O138": [-0.5, -2.23, -1.57], "Si152": [1.54, -2.17, 0.22], "O203": [-2.05, -1.44, 1.23], "O198": [-0.51, -0.21, 2.96], "O144": [0.88, 2.57, -0.83], "Ga52": [1.13, -1.69, -2.61], "O246": [2.89, -1.49, 0.83], "Si171": [-2.03, -0.65, 2.61], "O103": [-0.57, 2.18, -3.31], "O149": [-3.17, -1.38, -1.16], "O129": [2.09, -2.78, -1.26], "O245": [2.69, 2.27, 1.43], "O91": [0.11, -0.61, -3.76], "Ga48": [-2.33, 1.88, -2.53], "O235": [0.9, -3.48, 0.95], "Si169": [-0.14, 1.1, 3.83], "O125": [-1.85, 3.44, -1.48], "O110": [-2.64, 0.2, -3.48], "O121": [-3.89, 1.35, -1.56], "Ga56": [2.53, 3.26, -1.25], "Ga47": [-0.15, 3.74, -2.21], "Ga59": [-3.79, -2.98, -0.58]}, "top, those over 0.1 Å from the start": {"H250": [0.0, 0.0, 0.0], "O185": [0.42, -1.26, 0.51], "Ga57": [0.29, 1.09, -1.25], "O138": [-0.53, -2.19, -1.66], "Si152": [1.59, -2.33, 0.29], "O203": [-2.19, -1.4, 1.23], "O144": [0.9, 2.79, -0.91], "O103": [-0.44, 1.91, -2.97], "O235": [1.1, -3.71, 0.98], "Ga56": [2.58, 3.33, -1.31], "Ga47": [-0.14, 3.92, -2.08]}, "end, those over 0.1 Å from the start": {"H250": [0.44, -0.96, 1.53], "O185": [0.61, -1.2, 0.6], "Ga57": [0.15, 0.99, -1.18], "Ga58": [-1.45, -0.84, -0.58], "O132": [1.64, -0.02, -1.64], "Si152": [1.69, -2.39, 0.32], "O203": [-2.04, -1.35, 1.08], "O198": [-0.49, -0.29, 2.89], "O144": [0.84, 2.69, -0.9], "Ga52": [1.09, -1.65, -2.52], "O246": [3.05, -1.69, 0.89], "O103": [-0.5, 2.05, -3.09], "O149": [-3.19, -1.31, -1.25], "O235": [1.11, -3.73, 1.01], "Si169": [-0.13, 1.0, 3.83], "Ga47": [-0.17, 3.85, -2.13]}}, "other_routes_in_r²SCAN": ["Its top lies 0.01 eV over the given one's.", "Its top lies 0.13 eV over the given one's."], "run_times": ["r²SCAN relaxation in our DFT code (249 atoms): 51 s on 16 vCPUs (AMD EPYC).", "r²SCAN single point with a search for lower states in our DFT code, 4 runs (249 atoms): 101 to 261 s each on 16 vCPUs (AMD EPYC, AMD EPYC 9R45, Intel Xeon, Intel Xeon 6975P-C).", "sketches of the reaction's routes from a model of springs: 2 s on 2 vCPUs (AMD EPYC).", "searches for saddles and their ends with a learned potential, and not DFT (249 atoms): 18 s on one shared H100.", "r²SCAN single point in our DFT code, 4 runs (249 atoms): 41 to 75 s each on 16 vCPUs (AMD EPYC, Intel Xeon).", "r²SCAN relaxation of a reaction's end in our DFT code, 8 runs (249 atoms): 87 to 500 s each on 16 vCPUs (AMD EPYC, Intel Xeon, Intel Xeon Platinum 8375C).", "r²SCAN elastic band in our DFT code, 3 runs (249 atoms): 1,345 to 1,421 s each on 16 vCPUs (Intel Xeon).", "HSE06 relaxation in our DFT code (249 atoms): 293 s on 16 vCPUs (AMD EPYC).", "HSE06 single point with a search for lower states in our DFT code (249 atoms): 37 s on one H200.", "HSE06 relaxation of a reaction's end in our DFT code, 2 runs (249 atoms): 513 to 617 s each on 16 vCPUs (AMD EPYC 9755, Intel Xeon).", "HSE06 elastic band in our DFT code (249 atoms): 5,072 s on 32 vCPUs (AMD EPYC 9755).", "HSE06 single point with a search for lower states in our DFT code, 3 runs (249 atoms): 804 to 1,036 s each on 32 vCPUs (Intel Xeon).", "HISS single point with a search for lower states in our DFT code, 3 runs (249 atoms): 977 to 1,383 s each on 32 vCPUs (Intel Xeon).", "HISS single point with a search for lower states in our DFT code (249 atoms): 61 s on one H100.", "r²SCAN displacements of hydrogen in our DFT code, 3 runs (249 atoms): 281 to 336 s each on 16 vCPUs (AMD EPYC 9755, Intel Xeon 6975P-C)."]}